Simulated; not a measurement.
{"formula": "CaNiSi4O10", "space_group": "P2", "property": "electric field gradients and quadrupole couplings", "method": {"name": "r²SCAN+U (U = 2.4 eV on Ni)", "program": "our DFT code", "known_error": "In our tests on 74 crystals, none a known magnet or with a U, 83 quadrupole couplings lay typically 10% from the measured ones, but small ones can be far off, and in four salts with nearly degenerate d orbitals Fe's Mössbauer splittings were mostly 1.6 to 3 times too large."}, "notes": ["The gradients are for atoms at rest. Vzz is the tensor's principal value of largest size. A coupling is the size of eQVzz/h, for the isotope's tabulated quadrupole moment Q (Stone, IAEA, INDC(NDS)-0833, 2021). A site's number counts its element's sites in the structure's order.", "The gradient at Ni1, Ni2, Ni3 and Ni4 is less sure than the known error says. In our repeats of gradients over 0.3 × 10²¹ V/m² that passed our other checks, our DFT code's and VASP's sizes differed by over a quarter at 17 of 48 sites of Ni and 12 of 44 of Ir, against 4% of all others.", "The gradients are those of the magnetic state, whose order, uneven filling of the orbitals or slight distortion can give a site a gradient or an asymmetry that the structure's symmetry forbids. Where it makes a site's atoms differ, the largest is given. An NQR line leaves out the hyperfine field of that order, which would split it.", "The remaining notes are on the crystal's structure and ground state.", "In our tests on oxides of divalent Mn or Ni, the gap in r²SCAN with a U was mostly too narrow, by up to 1.8 eV.", "r²SCAN+U can choose the wrong magnetic order, or give one to a crystal that really has none.", "With a U, an order of the d orbitals can distort a crystal far more than it really does."], "caution": "Some of these results are doubtful; see the notes after them.", "values": {"sites": {"Ca1": {"Vzz_1e21_V_per_m2": 1.22, "asymmetry": 0.27, "isotope": "43Ca", "quadrupole_coupling_size_MHz": 1.21, "highest_NQR_line_MHz": 0.257}, "Ca2": {"Vzz_1e21_V_per_m2": -0.82, "asymmetry": 0.43, "isotope": "43Ca", "quadrupole_coupling_size_MHz": 0.814, "highest_NQR_line_MHz": 0.171}, "Ca3": {"Vzz_1e21_V_per_m2": -0.23, "asymmetry": 0.15, "isotope": "43Ca", "quadrupole_coupling_size_MHz": 0.226, "highest_NQR_line_MHz": 0.048}, "Ca4": {"Vzz_1e21_V_per_m2": -1.16, "asymmetry": 0.66, "isotope": "43Ca", "quadrupole_coupling_size_MHz": 1.15, "highest_NQR_line_MHz": 0.234}, "Ni1": {"Vzz_1e21_V_per_m2": -17.2, "asymmetry": 0.39, "isotope": "61Ni", "quadrupole_coupling_size_MHz": 67.6, "highest_NQR_line_MHz": 34.6}, "Ni2": {"Vzz_1e21_V_per_m2": -17.0, "asymmetry": 0.43, "isotope": "61Ni", "quadrupole_coupling_size_MHz": 66.6, "highest_NQR_line_MHz": 34.3}, "Ni3": {"Vzz_1e21_V_per_m2": -16.9, "asymmetry": 0.41, "isotope": "61Ni", "quadrupole_coupling_size_MHz": 66.3, "highest_NQR_line_MHz": 34.1}, "Ni4": {"Vzz_1e21_V_per_m2": -17.3, "asymmetry": 0.41, "isotope": "61Ni", "quadrupole_coupling_size_MHz": 67.8, "highest_NQR_line_MHz": 34.8}, "Si1": {"Vzz_1e21_V_per_m2": -2.91, "asymmetry": 0.33}, "Si2": {"Vzz_1e21_V_per_m2": -3.22, "asymmetry": 0.33}, "Si3": {"Vzz_1e21_V_per_m2": -2.99, "asymmetry": 0.3}, "Si4": {"Vzz_1e21_V_per_m2": -3.26, "asymmetry": 0.3}, "Si5": {"Vzz_1e21_V_per_m2": -3.29, "asymmetry": 0.33}, "Si6": {"Vzz_1e21_V_per_m2": -3.36, "asymmetry": 0.28}, "Si7": {"Vzz_1e21_V_per_m2": -2.94, "asymmetry": 0.36}, "Si8": {"Vzz_1e21_V_per_m2": -2.82, "asymmetry": 0.35}, "O1": {"Vzz_1e21_V_per_m2": 8.73, "asymmetry": 0.32, "Vzz_axis": "at 16° to its shortest bond (to Si)", "isotope": "17O", "quadrupole_coupling_size_MHz": 5.4, "highest_NQR_line_MHz": 1.59}, "O2": {"Vzz_1e21_V_per_m2": 8.75, "asymmetry": 0.33, "Vzz_axis": "at 16° to its shortest bond (to Si)", "isotope": "17O", "quadrupole_coupling_size_MHz": 5.41, "highest_NQR_line_MHz": 1.59}, "O3": {"Vzz_1e21_V_per_m2": 5.29, "asymmetry": 0.8, "Vzz_axis": "at 14° to its shortest bond (to Si)", "isotope": "17O", "quadrupole_coupling_size_MHz": 3.27, "highest_NQR_line_MHz": 0.895}, "O4": {"Vzz_1e21_V_per_m2": 5.49, "asymmetry": 0.72, "Vzz_axis": "at 16° to its shortest bond (to Si)", "isotope": "17O", "quadrupole_coupling_size_MHz": 3.4, "highest_NQR_line_MHz": 0.943}, "O5": {"Vzz_1e21_V_per_m2": 9.7, "asymmetry": 0.11, "Vzz_axis": "towards a neighbouring Si", "isotope": "17O", "quadrupole_coupling_size_MHz": 6.0, "highest_NQR_line_MHz": 1.8}, "O6": {"Vzz_1e21_V_per_m2": 9.77, "asymmetry": 0.1, "Vzz_axis": "towards a neighbouring Si", "isotope": "17O", "quadrupole_coupling_size_MHz": 6.05, "highest_NQR_line_MHz": 1.81}, "O7": {"Vzz_1e21_V_per_m2": 8.68, "asymmetry": 0.34, "Vzz_axis": "at 17° to its shortest bond (to Si)", "isotope": "17O", "quadrupole_coupling_size_MHz": 5.37, "highest_NQR_line_MHz": 1.58}, "O8": {"Vzz_1e21_V_per_m2": 5.4, "asymmetry": 0.85, "Vzz_axis": "at 14° to its shortest bond (to Si)", "isotope": "17O", "quadrupole_coupling_size_MHz": 3.35, "highest_NQR_line_MHz": 0.907}, "O9": {"Vzz_1e21_V_per_m2": 5.21, "asymmetry": 0.86, "Vzz_axis": "at 14° to its shortest bond (to Si)", "isotope": "17O", "quadrupole_coupling_size_MHz": 3.23, "highest_NQR_line_MHz": 0.873}, "O10": {"Vzz_1e21_V_per_m2": 8.61, "asymmetry": 0.33, "Vzz_axis": "at 16° to its shortest bond (to Si)", "isotope": "17O", "quadrupole_coupling_size_MHz": 5.33, "highest_NQR_line_MHz": 1.57}, "O11": {"Vzz_1e21_V_per_m2": 5.47, "asymmetry": 0.7, "Vzz_axis": "at 15° to its shortest bond (to Si)", "isotope": "17O", "quadrupole_coupling_size_MHz": 3.39, "highest_NQR_line_MHz": 0.942}, "O12": {"Vzz_1e21_V_per_m2": 5.21, "asymmetry": 0.87, "Vzz_axis": "at 13° to its shortest bond (to Si)", "isotope": "17O", "quadrupole_coupling_size_MHz": 3.22, "highest_NQR_line_MHz": 0.871}, "O13": {"Vzz_1e21_V_per_m2": 8.64, "asymmetry": 0.34, "Vzz_axis": "at 16° to its shortest bond (to Si)", "isotope": "17O", "quadrupole_coupling_size_MHz": 5.35, "highest_NQR_line_MHz": 1.57}, "O14": {"Vzz_1e21_V_per_m2": 8.71, "asymmetry": 0.3, "Vzz_axis": "at 15° to its shortest bond (to Si)", "isotope": "17O", "quadrupole_coupling_size_MHz": 5.39, "highest_NQR_line_MHz": 1.59}, "O15": {"Vzz_1e21_V_per_m2": 9.69, "asymmetry": 0.09, "Vzz_axis": "towards a neighbouring Si", "isotope": "17O", "quadrupole_coupling_size_MHz": 6.0, "highest_NQR_line_MHz": 1.8}, "O16": {"Vzz_1e21_V_per_m2": 9.69, "asymmetry": 0.09, "Vzz_axis": "towards a neighbouring Si", "isotope": "17O", "quadrupole_coupling_size_MHz": 6.0, "highest_NQR_line_MHz": 1.8}, "O17": {"Vzz_1e21_V_per_m2": 5.5, "asymmetry": 0.72, "Vzz_axis": "at 16° to its shortest bond (to Si)", "isotope": "17O", "quadrupole_coupling_size_MHz": 3.41, "highest_NQR_line_MHz": 0.945}, "O18": {"Vzz_1e21_V_per_m2": 5.21, "asymmetry": 0.91, "Vzz_axis": "at 14° to its shortest bond (to Si)", "isotope": "17O", "quadrupole_coupling_size_MHz": 3.22, "highest_NQR_line_MHz": 0.865}, "O19": {"Vzz_1e21_V_per_m2": 8.67, "asymmetry": 0.35, "Vzz_axis": "at 16° to its shortest bond (to Si)", "isotope": "17O", "quadrupole_coupling_size_MHz": 5.37, "highest_NQR_line_MHz": 1.57}, "O20": {"Vzz_1e21_V_per_m2": 8.68, "asymmetry": 0.32, "Vzz_axis": "at 15° to its shortest bond (to Si)", "isotope": "17O", "quadrupole_coupling_size_MHz": 5.37, "highest_NQR_line_MHz": 1.58}}}, "structure": {"cell": {"a": 7.341, "b": 15.121, "c": 7.352, "beta": 90.2}, "sites": [["Ca", "1a", 0, 0, 0], ["Ca", "1a", 0, 0.4984, 0], ["Ca", "1d", 0.5, 0.0021, 0.5], ["Ca", "1d", 0.5, 0.5027, 0.5], ["Ni", "1b", 0, 0.0783, 0.5], ["Ni", "1b", 0, 0.5798, 0.5], ["Ni", "1c", 0.5, 0.4232, 0], ["Ni", "1c", 0.5, 0.9227, 0], ["Si", "2e", 0.1743, 0.3509, 0.7442], ["Si", "2e", 0.175, 0.8546, 0.2513], ["Si", "2e", 0.247, 0.8534, 0.6744], ["Si", "2e", 0.25, 0.1451, 0.8242], ["Si", "2e", 0.2508, 0.3566, 0.3243], ["Si", "2e", 0.2528, 0.648, 0.1748], ["Si", "2e", 0.3256, 0.1507, 0.2448], ["Si", "2e", 0.3258, 0.6476, 0.7513], ["O", "2e", 0.0433, 0.3747, 0.2534], ["O", "2e", 0.0445, 0.8737, 0.7531], ["O", "2e", 0.101, 0.583, 0.2505], ["O", "2e", 0.1072, 0.0759, 0.7458], ["O", "2e", 0.2016, 0.2465, 0.7775], ["O", "2e", 0.2123, 0.7518, 0.2068], ["O", "2e", 0.2407, 0.1294, 0.0446], ["O", "2e", 0.2434, 0.5818, 0.6033], ["O", "2e", 0.2454, 0.0892, 0.401], ["O", "2e", 0.2488, 0.876, 0.4564], ["O", "2e", 0.2532, 0.9218, 0.105], ["O", "2e", 0.2552, 0.4124, 0.9007], ["O", "2e", 0.2557, 0.3745, 0.5442], ["O", "2e", 0.2558, 0.6264, 0.9564], ["O", "2e", 0.288, 0.75, 0.7059], ["O", "2e", 0.3028, 0.255, 0.2824], ["O", "2e", 0.3938, 0.4255, 0.2464], ["O", "2e", 0.4004, 0.9169, 0.7546], ["O", "2e", 0.4552, 0.6277, 0.2573], ["O", "2e", 0.4576, 0.1249, 0.7573]], "relaxed_in": "r²SCAN+U (U = 2.4 eV on Ni)", "starting_structure": "a calculated one from the Alexandria database"}, "ground_state": {"method": "r²SCAN+U", "program": "our DFT code", "energy_above_hull_meV_per_atom": 59, "magnetic_order": "ferromagnetic", "kind_of_order_is_decided_in_this_method": false}, "notes_on_the_results": {"notes": ["By Löwdin's projections, O16's p orbital along the axis of Vzz holds 1.60 electrons, and the two across it 1.82 each on average; O5's p orbital along the axis of Vzz holds 1.60 electrons, and the two across it 1.82 each on average; O6's p orbital along the axis of Vzz holds 1.59 electrons, and the two across it 1.82 each on average. These counts move charge from anions to cations, so they compare only between sites with like neighbours, and to about 0.03 electron. In our tests such counts followed large changes of a gradient, but not always those of about 10%.", "Where the asymmetry is near 1, Vzz's sign and axis say little.", "The remaining notes are on the crystal's structure and ground state.", "The crystal's structure is within 0.1 Å of space group P2_12_12.", "The crystal's relaxation began in space group P4/ncc with 64 atoms in the primitive cell, and didn't keep that symmetry.", "The magnetic order is undecided, since the lowest states are too close to rank with confidence.", "The electrons with a U may settle in several states, and this is the lowest that a search found in this cell."]}, "run_times": {"this_property": ["Our DFT code, r²SCAN+U single point with electric field gradients (64 atoms, 48 k-points, spin-polarised): 4.2 min on 16 vCPUs (AMD EPYC).", "Our DFT code, r²SCAN+U single point (64 atoms, 48 k-points, spin-polarised): 2.6 min on 16 vCPUs (AMD EPYC).", "Together these used 1.8 vCPU-hours."]}}